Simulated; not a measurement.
{"formula": "PrBi", "space_group": "Fm-3m", "property": "orbital make-up of the electronic states", "method": {"name": "r²SCAN+rVV10, with Löwdin's projections of the states", "program": "our DFT code", "known_error": "In our tests on 61 crystals, our DFT code and VASP agreed within 0.05 eV on a centre and 1 point on a share nine times in ten, but another choice of orbitals often changes a share by 10 to 60% of itself, and typically moves a centre by 0.1 eV, or by 0.3 for an early metal's d and 0.7 for a metal's p."}, "notes": ["Our DFT code projects the states on free atoms' orbitals, made orthogonal by Löwdin's method, and our own script averages over energy, so counts and shares are approximate.", "A shell's centre is the mean energy of the middle 80% of its filled states, over all its element's atoms, and its marks are the means around their 10% and 90% points. Its count includes its share of the bonds, so a formally empty shell has one too.", "Energies are from the Fermi level, and states are counted down to −17 eV. A shell may have gaps between its marks, so its centre is a mean and needn't be a level. Weight in a distant band can pull a mark far out, and the centre too.", "Densities of states are of both spins, and are converged to about 5%, except beside narrow peaks and in dips. Those at the Fermi level are averaged over about 0.1 eV, so beside a steep edge they take in its tail.", "The rest of the states lies in shells that aren't named, such as most elements' outer s, or in no orbital, as between the atoms. Most metals' empty p shells aren't projected on, so their neighbours' counts and shares take in part of that weight.", "The d shell of Pr is wide enough to take in part of the neighbours' states, so its weight in the filled states and at the Fermi level can be too high.", "These states are calculated without spin–orbit coupling, which would split Bi 6p.", "The remaining notes are on the crystal's structure and ground state.", "Pr is calculated as trivalent, with its 4f electrons held in the core, so their moment and levels are left out. Its PAW file is pslibrary's, regenerated with an added f projector that was set by agreement with VASP.", "The ground state's values with spin–orbit coupling are our DFT code's without it, plus the changes that VASP finds in r²SCAN, since our DFT code can't add it with our PAW files that hold 4f electrons in the core."], "structure": {"cell": {"a": 6.521}, "sites": [["Pr", "4a", 0, 0, 0], ["Bi", "4b", 0.5, 0.5, 0.5]], "relaxed_in": "r²SCAN+rVV10", "starting_structure": "a measured one from the Crystallography Open Database"}, "values": {"filled_shells": {"Pr 5d": {"electrons_per_atom": 2.0, "centre_eV": null, "lower_mark_eV": null, "upper_mark_eV": -1.0}, "Bi 6s": {"electrons_per_atom": 1.6, "centre_eV": -10.52, "lower_mark_eV": -10.8, "upper_mark_eV": -10.3}, "Bi 6p": {"electrons_per_atom": 3.8, "centre_eV": -1.99, "lower_mark_eV": -3.1, "upper_mark_eV": -1.0}}, "states_at_the_fermi_level_per_eV_per_atom": 0.12, "mean_states_per_eV_per_atom_in_ranges_from_the_fermi_level": {"−1.5 to 0 eV": 0.5, "−0.3 to 0 eV": 0.11, "0 to 0.3 eV": 0.14, "0 to 1.5 eV": 0.34}, "shares_at_the_fermi_level_percent": {"Pr 5d": 56, "Bi 6p": 41, "the rest": 3}, "states_at_the_fermi_level_per_eV_per_atom_of_its_element": {"Pr 5d": 0.13, "Bi 6s": 0.0, "Bi 6p": 0.097}}, "ground_state": {"method": "r²SCAN+rVV10", "program": "our DFT code", "energy_above_hull_meV_per_atom": 0, "magnetic_order_without_4f_moments": "none"}, "notes_on_the_results": {"notes": ["Part of Pr 5d lies far down, among the s bands, which pull its lower mark down to −7.0 eV, and can pull its centre too, which comes out at −2.02 eV, so neither is given as a value.", "Within 1.5 eV of the Fermi level the density of states, per eV and atom and averaged over about 0.1 eV, is highest (1.23) at the lower end of that range. Within 1.5 eV of the Fermi level it is lowest (0.11) at −0.15 eV."]}, "run_times": {"this_property": ["Our DFT code, r²SCAN+rVV10 single point with density of states (2 atoms, 10×10×10 k-mesh, 17×17×17 k-mesh for the density of states): 9 s on 4 vCPUs (AMD EPYC)."]}}